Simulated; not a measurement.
{"formula": "Cs3AsS4", "space_group": "Pnma", "property": "point defect", "of": {"defect": "S on As's site"}, "method": {"name": "r²SCAN+rVV10 supercell at one k-point, searched from several starting structures in PBEsol, corrected for its size, and set against HSE06's band edges", "program": "VASP 6.6.1, with our DFT code for the band edges and the permittivity, and pydefect 0.10.1 for the correction"}, "notes": ["Charges from +1 to −1 were calculated, in a supercell of 64 atoms whose images lie 13.7 Å apart. There, at one mean-value k-point, away from Γ, VASP relaxed eleven defect structures with PBEsol, and then, with r²SCAN+rVV10, the best at each charge that the defect held. A relaxation stops, often at its first step in the second functional, once it is predicted to gain under 4 meV more in the first or 8 meV in the second, and that gain is counted. One that runs out of steps may have up to 50 meV left. The size correction (after Kumagai and Oba) uses a static permittivity of 6.5 to 8.5 by axis.", "The remaining notes are on the crystal's structure and ground state.", "The gap in r²SCAN+rVV10 is typically 20 to 30% too narrow, by our tests."], "caution": "Some of these results are doubtful; see the notes after them.", "structure": {"cell": {"a": 9.691, "b": 11.579, "c": 9.68}, "sites": [["Cs", "4c", 0.1577, 0.25, 0.0938], ["Cs", "8d", 0.0373, 0.5391, 0.2956], ["As", "4c", 0.2255, 0.25, 0.522], ["S", "4c", 0.018, 0.25, 0.4343], ["S", "4c", 0.2129, 0.25, 0.746], ["S", "8d", 0.1682, 0.5948, 0.9551]], "relaxed_in": "r²SCAN+rVV10", "starting_structure": "a calculated one from the Alexandria database"}, "values": {"host_band_gap_eV": 3.47, "stable_charges": [1, 0, -1], "transition_levels": [{"charges": "+1/0", "above_valence_band_eV": 2.09, "below_conduction_band_eV": 1.39}, {"charges": "0/-1", "above_valence_band_eV": 2.33, "below_conduction_band_eV": 1.14}], "formation_energy_with_fermi_level_at_valence_band_top_eV": {"+1": -0.53, "0": 1.56, "-1": 3.89}, "formation_energy_with_fermi_level_in_mid_gap_eV": 1.21, "growth_for_these_energies": {"favours_the_defect": "most", "chemical_potentials_from_elements_at_0_K_eV": {"S": -0.17, "As": -1.33}, "in_equilibrium_with": ["solid Cs₂S₃ from the Materials Project", "solid Cs₂S₅ from the Materials Project"]}, "opposite_growth": {"chemical_potentials_from_elements_at_0_K_eV": {"S": -0.79, "As": 0.0}, "in_equilibrium_with": ["elemental As", "solid Cs₃AsS₃ (structure by analogy)"], "adds_to_formation_energy_eV": 1.94}, "unpaired_electrons": {"+1": 0, "0": 1, "-1": 0}, "capture_of_a_carrier": {"charge_before": 0, "captures": "hole", "zero_phonon_line_eV": 2.09, "relaxation_energy_eV": 0.8, "mean_phonon_energy_meV": 36, "huang_rhys_factor": 22.1, "classical_barrier_to_nonradiative_capture_eV": 0.51, "emission_peak_if_radiative_eV": 1.28, "emission_width_at_300_K_eV": 0.52}}, "ground_state": {"method": "r²SCAN+rVV10", "program": "our DFT code", "energy_above_hull_meV_per_atom": 0, "magnetic_order": "none"}, "notes_on_the_results": {"notes": ["Aligned by the mean electrostatic potential, HSE06's valence-band top lies 0.44 eV below r²SCAN+rVV10's, and its conduction-band bottom 0.33 eV above r²SCAN+rVV10's, whose gap is 2.70 eV with the supercell's settings. Unless it is said below, a deep level stays put while those edges move, so its depth changes by that edge's shift.", "At a charge of +1, it has 4 S at 2.00 Å, where As had 4 S at 2.17 Å. At a charge of 0, with one unpaired electron and 95% of the atoms' spin on five S, it has 4 S at 2.11 to 2.15 Å, where As had 4 S at 2.17 Å. At a charge of −1, it has 4 S at 2.06 to 2.51 Å, where As had 4 S at 2.17 Å.", "At a charge of 0 the defect can capture a hole from the valence-band top, which frees 2.09 eV. The atoms then move, by 4.3 amu^½ Å in mass-weighted distance, and give 0.80 eV to phonons, so the emission peaks at 1.28 eV. Of that relaxation, 0.21 eV is the correction for the cell's size, mostly for the ions' polarisation beyond it. The motion and its forces are only those within the cell. By the forces that set off that motion, the phonons' mean energy is 36 meV, and so the Huang–Rhys factor is 22. That makes the band 0.40 eV wide at half its height in the cold, and 0.52 eV at 300 K. The two states' parabolas cross 0.51 eV up, which is the classical barrier to capture without light. Any error in HSE06's gap passes into these energies. Stiff modes rule the phonons' mean energy, so the Huang–Rhys factor is a lower bound. The hole is taken from its band's edge, though by this method it first traps itself in this crystal, by 0.51 eV, which would lower the zero-phonon line by as much. In our tests in GaN, this method's emission peaks were 0.15 to 0.9 eV too low.", "With the Fermi level less than 0.53 eV above the valence-band top its energy is below zero, so it would form until it had pushed the Fermi level back.", "Only the nearest neighbours are listed, so longer bonds may be left out. HSE06 often makes so wide a gap too narrow, by a few tenths of an eV or, in the widest, by over 2 eV, so levels may lie further from one edge or both than is given, and one just inside the true gap may be missed. The edges' error also passes into the formation energies of charged states, and of those with a shallow or localised carrier."], "on_the_method": {"known_error": "This sort of defect wasn't checked systematically, but donors' levels deeper than 0.1 eV were 0.4 eV from measured ones on average, and anion vacancies' 0.6 eV; formation energies were 0.5 eV off for Schottky and Frenkel pairs, nearly all in halides, and a like calculation of neutral oxygen vacancies was 0.8 eV off."}}, "run_times": {"this_property": ["Our DFT code, r²SCAN single point (32 atoms, 8 k-points): 21 s on 4 vCPUs (Intel Xeon).", "Our DFT code, r²SCAN single point (32 atoms, 36 k-points): 8 s on 16 vCPUs (AMD EPYC).", "Our DFT code, r²SCAN single point with band energies, 3 runs (32 atoms): from 9 s (3×3×3 k-mesh, bands at 4 k-points) to 41 s (8 k-points, bands at 46 k-points) on 16 vCPUs, summing to 64 s.", "Our DFT code, HSE06 single point (32 atoms, 4 k-points): 92 s on 32 vCPUs (Intel Xeon).", "Our DFT code, r²SCAN DFPT Γ-point phonons, permittivity and Born charges with their ground state (32 atoms, 3×3×3 k-mesh, further k-points of its own for the field's response): 3.9 min on 16 vCPUs (Intel Xeon).", "pydefect, finite-size charge corrections, 12 runs: 2 to 4 s each on 4 vCPUs (AMD EPYC), summing to 28 s.", "Its runs, timed or not, include those on the perfect crystal, and any on an element, but not those behind its hull of competing phases."]}}